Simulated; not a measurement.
{"formula": "Sc6C2Sb3", "space_group": "I4/mmm", "property": "plasma frequency and Fermi velocity", "method": {"name": "r²SCAN", "program": "The DFT code and BoltzTraP2 26.3.1", "known_error": "In our tests on 28 metals, its plasma frequencies missed the measured ones by 13% in the median and were mostly too high, most of all in the magnets Fe and FeSn, at 1.7 and 2.6 times the measured."}, "notes": ["BoltzTraP2 interpolated the bands from 1624 irreducible k-points. The sums over the Fermi surface are at 300 K, without spin–orbit coupling. The plasma frequency is Drude's, unscreened. All electrons are taken to have one mean free path λ, which isn't calculated. Correlations that make electrons heavier are left out."], "structure": {"cell": {"a": 4.427, "c": 23.513}, "sites": [["Sc", "4e", 0, 0, 0.3105], ["Sc", "8g", 0, 0.5, 0.0857], ["C", "4e", 0, 0, 0.3998], ["Sb", "2a", 0, 0, 0], ["Sb", "4e", 0, 0, 0.1819]], "relaxed_in": "r²SCAN", "starting_structure": "a calculated one from the Alexandria database"}, "values": {"plasma_frequency_eV": 1.78, "rms_fermi_velocity_1e5_m_per_s": 2.62, "resistivity_times_mean_free_path_1e-16_ohm_m2": 45.4, "lowest_plasma_frequency_eV": 0.73, "highest_plasma_frequency_eV": 2.11, "resistivity_times_mean_free_path_along_best_axis_1e-16_ohm_m2": 32.6, "resistivity_times_mean_free_path_along_worst_axis_1e-16_ohm_m2": 215}, "ground_state": {"method": "r²SCAN", "program": "dft", "energy_above_hull_meV_per_atom": 34, "magnetic_order": "none"}, "notes_on_the_results": {"notes": ["The plasma frequency is 2.11 eV in the ab plane and 0.73 along c, with a root mean square of 1.78. On their own k-mesh, these sums have 0.37 states per eV and atom at the Fermi level.", "The resistivity times λ is 32.6 × 10⁻¹⁶ Ω m² in the ab plane and 215 along c, with a harmonic mean of 45.4."]}, "run_times": {"this_property": ["r²SCAN single point with band energies (11 atoms, 243 k-points, bands at 45 k-points): 30 s on 4 vCPUs (Intel Xeon).", "r²SCAN single point with band energies, 8 runs (11 atoms, 243 k-points): from 11 s (bands at 320 k-points) to 41 s (bands at 1,624 k-points) on 16 vCPUs (AMD EPYC), summing to 2.2 min.", "BoltzTraP2, band interpolation and Boltzmann transport, 5 runs (11 atoms, 6 bands): from 2 s (45 irreducible k-points) to 20 s (1,624 irreducible k-points) on 4 vCPUs (AMD EPYC), summing to 33 s.", "Together these used 40 vCPU-minutes."]}}